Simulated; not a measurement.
{"property": "binding energies and charge levels of a defect pair", "host": "bulk 2H-WS₂", "formula": "WS2", "space_group": "P6_3/mmc", "defect": "N on a site of S next to Re on a site of W", "symbol": "N_S–Re_W", "method": "The defects' values and the gaps are calculated by DFT, and not measured. The main ones are the hybrid HSE06's, with r²SCAN's beside them where those were obtained. The program is the DFT code, a plane-wave PAW code, at 420 eV, with one mean-value k-point in each supercell. In every functional the cell is held at the measured lattice, and the host's sites and the distances between them are r²SCAN's. At each charge r²SCAN relaxed many starts in the small cell (sites, bonds made or broken, spins and random moves), and the best of those in the main cell. HSE06 then relaxed the best few at the charges that might be stable, with further starts where a carrier might settle on one atom. Charged cells have Kumagai and Oba's correction (Phys. Rev. B 89, 195205), by our own code, with the static permittivity. Band edges are the perfect crystal's in the same functional, a hybrid's from a coarse mesh plus r²SCAN's change to a fine one, and they aren't shifted to the measured gap. A hybrid's band edges have the atoms where its own relaxed perfect supercell has them. As a check of the size, r²SCAN's lowest structures were relaxed again in the large cell. There is no spin–orbit coupling, dispersion term or vibrational energy. Each run's spin is collinear and fixed. Open shells with no net spin were tried only on dangling bonds in a covalent crystal, or where some moments had turned over by themselves. Holes on separate anions were mostly tried only with parallel spins, so their net spin is undecided.", "known_error": "Against 60 measured levels of pairs, most of them in Si and none a deep one in an oxide, this method's HSE06 missed by 0.09 eV on average and by at most 0.42, so close levels or spins may be in the wrong order, and 14 of the 60 came out metastable or at or beyond a band's edge. Against 18 measured binding energies HSE06 missed by 0.21 eV on average and by at most 0.74, nearly always binding too strongly. Other functionals' values weren't checked against measurements. Levels in wide-gap oxides and nitrides are probably less sure, since they move with the share of exact exchange. The large cell moved about 95% of r²SCAN's levels and bindings by 0.09 eV or less, though it tends to move a layered host's further. Searching 61 defects again, with three times the random moves, found a lower state in HSE06 for 5 of them, by 0.2 to 0.5 eV, and at 7 of 183 stable charges.", "definitions": "The two parts are nearest neighbours of their kinds of site, and an interstitial lies beside its partner or on an atom beside it. A binding energy is the separate parts' energy less the pair's, so it's positive where they attract. At a fixed charge the parts share it in the cheapest way that their counted states allow, which may leave a hole (h⁺) or an electron (e⁻) to the crystal. At a given Fermi level each has its own stable charge, and electrons come and go at that level. A neutral defect is the lowest of its neutral state and its charged ones with their carriers given to the crystal, at the band's edge or self-trapped. Each charge has the lowest sites, shape and spin that were found for it, so a level may join states on unlike sites. Levels are thermodynamic. Stable charges, structures and unlabelled values are HSE06's. A level at or just beyond an edge is of a localised state, and may lie inside the real gap, above all where HSE06's is too narrow. Another functional's values are for the same charges, from its own valence band, and may lie outside its own gap. They're left out where no such state was obtained in it, or its lowest isn't counted. A state isn't counted if a carrier has over 30% of its weight spread on the far half of the atoms, so shallow, hydrogen-like levels are missing, and such a donor or acceptor shows as charged across the gap. Nor is one in which the host breaks down at an extreme charge, by joining its anions with more holes than the parts bring or by further atoms leaving their sites, though most that have a milder charge's shape do count, as do most pairs with v_O at +2. Such states weren't searched in full. A state's energy is its cell's less the perfect cell's, with its electrons exchanged at the valence band's top and no reservoir for its atoms. Its nearest atoms are in Å from its middle. An atom's moment is the spin in its share of the cell, which can be a neighbour's dangling bond's. A small v is a vacancy.", "notes_with_values_in_HSE06_unless_they_name_another_method": ["Some of these results are doubtful; see the notes after them."], "band_gap_eV": {"HSE06": 1.52, "r2SCAN": 1.09}, "binding_energies": {"at_fixed_charge": [{"reaction": "N_S(-1) + Re_W(+1) → N_S–Re_W(0)", "binding_eV": {"HSE06": 0.48, "r2SCAN": 0.47, "r2SCAN_in_the_large_cell": 0.43}}], "by_fermi_level_in_HSE06": [{"fermi_level": "the valence band's top", "reaction": "N_S(0) + Re_W(+1) + e⁻ → N_S–Re_W(0)", "binding_eV": {"HSE06": 0.29}}, {"fermi_level": "mid-gap", "reaction": "N_S(-1) + Re_W(+1) → N_S–Re_W(0)", "binding_eV": {"HSE06": 0.48}}, {"fermi_level": "the conduction band's bottom", "reaction": "N_S(-1) + Re_W(-1) → N_S–Re_W(0) + 2 e⁻", "binding_eV": {"HSE06": -0.07}}], "between_neutral_defects_in_HSE06": {"binding_eV": {"HSE06": 1.33}, "with_their_carriers_in_the_crystal": []}, "further_apart_in_r2SCAN": {"charge": 0, "about": "Some pairings beyond nearest neighbours, on the nearest pair's kinds of site, each relaxed once at its spin, with no search. A negative energy means that it's bound more strongly.", "pairings": [{"sites_apart_Å": 3.96, "energy_above_the_nearest_pair_eV": {"r2SCAN": 0.03}}, {"sites_apart_Å": 4.6, "energy_above_the_nearest_pair_eV": {"r2SCAN": 0.26}}, {"sites_apart_Å": 5.06, "energy_above_the_nearest_pair_eV": {"r2SCAN": 0.0}}, {"sites_apart_Å": 5.06, "energy_above_the_nearest_pair_eV": {"r2SCAN": 0.02}}]}}, "stable_charges_in_HSE06": [0], "charge_transition_levels": [], "parts_alone": {"N_S": {"stable_charges_in_HSE06": [0, -1], "charge_transition_levels": [{"transition": "(0/-1)", "above_valence_band_eV": {"HSE06": 0.19, "r2SCAN": 0.11, "r2SCAN_in_the_large_cell": 0.11}, "below_conduction_band_in_HSE06_eV": 1.33}]}, "Re_W": {"stable_charges_in_HSE06": [1, 0, -1], "charge_transition_levels": [{"transition": "(+1/0)", "above_valence_band_eV": {"HSE06": 1.04, "r2SCAN": 0.87, "r2SCAN_in_the_large_cell": 0.89}, "below_conduction_band_in_HSE06_eV": 0.48}, {"transition": "(0/-1)", "above_valence_band_eV": {"HSE06": 1.45, "r2SCAN": 1.18, "r2SCAN_in_the_large_cell": 1.19}, "below_conduction_band_in_HSE06_eV": 0.07}]}}, "states": [{"method": "HSE06", "charge": 0, "stable_for_fermi_levels_eV": [0.0, 1.52], "net_spin_μB": 0, "structure": "One N lies 0.54 Å from a 3-fold site of S, with 2 W at 2.02 Å and 1 Re at 2.03 Å. One Re lies on a 6-fold site of W, with 1 N at 2.03 Å, 5 S at 2.37 to 2.39 Å and 2 W at 2.98 Å. Those two atoms are 2.03 Å apart.", "energy_eV": {"HSE06": 37.719}, "of_which_Kumagai_Oba_correction_eV": 0, "nearest_atoms": ["N 0.00 -0.86 -0.54", "Re 0.00 0.86 0.54", "W 1.49 -1.72 0.52", "W -1.49 -1.72 0.52", "S 1.55 1.85 2.03", "S 0.00 -0.85 2.19", "S -1.56 1.85 2.03", "S 1.52 1.80 -1.04", "S -1.53 1.80 -1.04", "S -1.55 -3.54 -1.06", "S 3.10 -0.87 -1.06", "S -3.10 -0.87 -1.06", "W -3.14 0.95 0.49", "S 1.56 -3.54 -1.06", "W 3.14 0.95 0.49", "W 1.57 3.66 0.48", "W -1.57 3.67 0.48"]}], "search": {"charges_tried": [-2, -1, 0, 1, 2], "r2SCAN_relaxations_in_the_small_cell": 194, "r2SCAN_relaxations_in_the_main_cell": 6, "HSE06_relaxations": 1}, "host_crystal": {"lattice": "measured (Schutte et al., Journal of Solid State Chemistry, 1987, doi:10.1016/0022-4596(87)90057-0), with the atoms relaxed in r²SCAN", "primitive_cell_Å": ["3.1530 0.0000 0.0000", "-1.5765 2.7306 0.0000", "0.0000 0.0000 12.3230"], "atoms_Å": ["W 0.0000 1.8204 3.0808", "W 1.5765 0.9102 9.2423", "S 0.0000 1.8204 7.6779", "S 1.5765 0.9102 4.6451", "S 1.5765 0.9102 1.5164", "S 0.0000 1.8204 10.8066"], "static_permittivity_in_r2SCAN_xx_yy_zz": [13.4, 13.4, 5.8], "supercells": {"small": {"atoms": 72, "nearest_image_Å": 10.9}, "main": {"atoms": 120, "nearest_image_Å": 12.6, "matrix": [[0, -4, 0], [1, 0, 1], [-5, -3, 0]], "k_point": [0.23, 0.27, 0.25]}, "large": {"atoms": 240, "nearest_image_Å": 17.6}}}, "notes_on_the_results": {"notes_with_values_in_HSE06_unless_they_name_another_method": ["HSE06's donor level of Re_W is probably too deep, since a review's effective-mass estimate (Krasheninnikov and others, Beilstein J. Nanotechnol. 17, 454) is 0.1 to 0.2 eV for the ionisation of such dopants in bulk crystals like MoS₂."]}, "run_times": ["search of many r²SCAN relaxations, four at a time, in the small cell, 9 runs (72 atoms): 744 to 1,431 s each on 16 vCPUs (AMD EPYC).", "r²SCAN relaxation, in the main cell, 13 runs: 48 to 181 s each on 8 vCPUs (AMD EPYC, Intel Xeon).", "HSE06 band edges, in the primitive cell (6 atoms): 13 s on 32 vCPUs (AMD EPYC).", "r²SCAN band edges, in the primitive cell, 2 runs (6 atoms): 6 to 11 s each on 32 vCPUs (AMD EPYC).", "HSE06 relaxation, in the main cell, 2 runs: 6 s each on one H100.", "r²SCAN relaxation, in the large cell, 2 runs: 4 to 5 s each on one H100.", "HSE06 band edges, in the primitive cell (6 atoms): 84 s on 16 vCPUs (Intel Xeon)."]}